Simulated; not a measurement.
{"formula": "Cu2Cd0.5Mn0.5SiS4", "space_group": "Pmn2_1", "property": "random alloy", "of": {"alloy": "Cu2Cd1-xMnxSiS4", "x": 0.5}, "method": {"name": "r²SCAN on a special quasirandom cell of 128 atoms, at 0 K and without the entropy of mixing; the gap is HSE06's without spin–orbit coupling, from that cell's highest filled level to its lowest empty one", "program": "The DFT code, and icet 4.0 for the arrangement", "known_error": "In our tests on 44 magnetic insulators of 3d metals, HSE06 missed the measured gap, mostly an edge of absorption, by 0.7 eV on average, and was usually too wide."}, "notes": ["The gap is that of one small arrangement, whose outermost levels may lie on a few atoms, so it can differ in a larger cell.", "In our tests two codes' mixing energies differed by up to 1.3 meV per atom, which here would be 0.04 eV in the interaction parameter.", "Without a U, r²SCAN's gap in a compound with moments on an open d shell can be several times too narrow, or missing.", "r²SCAN can choose the wrong magnetic order for an end member, or give one to a crystal that really has none.", "The distances are means over each shared site's 4 nearest atoms."], "structure": {"cell": {"a": 7.55, "b": 6.408, "c": 6.201}, "sites": [["Cu", "4b", 0.2487, 0.1755, 0], [{"Cd": 0.5, "Mn": 0.5}, "2a", 0, 0.3454, 0.4943], ["Si", "2a", 0, 0.6783, 0.9921], ["S", "2a", 0, 0.3576, 0.8941], ["S", "2a", 0, 0.6995, 0.3373], ["S", "4b", 0.2274, 0.8383, 0.8674]], "relaxed_in": "r²SCAN", "starting_structure": "one between the relaxed Cu2CdSiS4 and Cu2MnSiS4, both begun in the structure of Cu2CdSiS4, which is a calculated one from the Materials Project"}, "values": {"band_gap_eV": 2.62, "mixing_energy_meV_per_atom": 1.2, "interaction_parameter_eV_per_shared_site": 0.038, "formation_energy_eV_per_atom": -0.677, "net_spin_moment_μB_per_atom": 0.0, "mean_sizes_of_spin_moments_in_atomic_spheres_μB": {"Mn": 4.19}, "density_g_per_cm3": 4.06, "volume_Å3_per_atom": 18.75, "volume_above_vegards_law_percent": 0.0, "mean_nearest_neighbour_distances_Å": {"Cd–S": 2.54, "Mn–S": 2.43}}, "ground_state": {"method": "r²SCAN", "program": "dft", "energy_above_hull_meV_per_atom": 1}, "notes_on_the_results": {"notes": ["The cell's spins were started in the antiferromagnetic order that was found for Cu2MnSiS4. No other start was tried, so a lower state may exist, and a real alloy's spins may be disordered. The mixing energy is taken from each end member's own lowest state, which for Cu2CdSiS4 has no moments.", "The structure is the supercell's average, in Cu2CdSiS4's symmetry, and the atoms lie up to 0.08 Å from its sites. A learned potential took the relaxation's first steps, and DFT finished it.", "The formation energy is relative to fcc Cu, hcp Cd, antiferromagnetic δ-Mn (lower in r²SCAN than its usual form), diamond Si and orthorhombic S₈."]}, "run_times": {"this_property": ["r²SCAN single point, 2 runs (16 atoms): 42 s (36 k-points, spin-polarised) and 49 s (120 k-points) on 4 vCPUs (Intel Xeon).", "r²SCAN relaxation (16 atoms, 36 k-points, 5 steps): 17 s on 4 vCPUs (AMD EPYC).", "r²SCAN single point with band energies (16 atoms, 36 k-points, bands at 72 k-points): 19 s on 16 vCPUs (Intel Xeon).", "r²SCAN single point with band energies (16 atoms, 36 k-points, bands at 4 k-points): 21 s on 4 vCPUs (Intel Xeon).", "The learned potential PET-OMat, first guess at the structure, which DFT may not use (16 atoms): 7 s on 4 vCPUs (Intel Xeon).", "r²SCAN single point, 12 runs (spin-polarised): from 18 s (16 atoms, 24 k-points, light settings) to 56 s (32 atoms, 12 k-points, light settings) on 4 vCPUs (Intel Xeon), summing to 6.6 min.", "r²SCAN single point, 6 runs (spin-polarised): from 15 s (32 atoms, 16 k-points, light settings) to 5.5 min (128 atoms, 18 k-points) on 16 vCPUs, summing to 7.5 min.", "r²SCAN relaxation, 3 runs (spin-polarised): from 9 s (16 atoms, 24 k-points, 5 steps) to 15 min (128 atoms, 6 k-points, 4 steps) on 16 vCPUs (Intel Xeon), summing to 15 min.", "r²SCAN single point with band energies, 5 runs (spin-polarised): from 92 s (32 atoms, 80 k-points, bands at 20 k-points) to 21 min (128 atoms, 18 k-points, bands at 35 k-points) on 16 vCPUs (Intel Xeon), summing to 55 min.", "The learned potential PET-OMat, relaxations of the shaken end members, with the choice of their supercell (128 atoms): 60 s on 4 vCPUs (AMD EPYC).", "icet and the learned potential PET-OMat, search for a special quasirandom structure, and its relaxation to start DFT from (128 atoms): 55 s on 4 vCPUs (AMD EPYC).", "HSE06 single point (128 atoms, 4 k-points, spin-polarised): 11 min on 32 vCPUs (Intel Xeon).", "Together these used 28 vCPU-hours.", "Its runs, timed or not, include those on its pure end members."]}}